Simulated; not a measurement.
{"material": "amorphous SiO₂/largely crystalline HfO₂ with an oxide layer of 75% Pr and 25% P", "family": "dipole layers between amorphous silica and largely crystalline hafnia", "design": {"dopant": "Pr", "codopant": "P", "share": 25}, "added_cations_1e14_per_cm2": {"P": 1.81, "Pr": 5.44}, "method": "Learned potentials made this structure. NEP89 quenched the two films, and PET-MAD relaxed them, and then, with every mass set to 25 u, melted the middle of the stack at 5000 K, held it at 3200 K for 4.5 ps, cooled it to 1400 K in 9 ps and then to 100 K, and relaxed it. r²SCAN in our DFT code at 500 eV (PAW, Γ point, dipole correction) then relaxed it for up to 12 steps, towards 0.12 eV/Å. Atoms tagged 0 stayed where the potentials put them, and those tagged 2 moved as one body. The undoped stacks' and crystalline oxides' values were calculated beforehand in our DFT code, with the same PAW files. A threshold shift is the vacuum step of a blank, which is the same stack with a layer of HfO₂, less this stack's. The learned potential is poor for open 4f shells, so it melted La in place of Pr, and only the DFT relaxation tells the two apart. There Pr is trivalent, with its 4f electrons held in the core, so their levels are left out of the gap. In trials with P alone, no chain of bonds joined the silica to the hafnia in 3 of 16 cells. The shift of such a cell is that of two separate faces with the oxide between them, and not of a bonded gate stack.", "check_against_measurements": "This method missed its check: for six elements, differences between mean shifts were 0.32 V off, where 0.25 was allowed and predicting no change gives 0.44. That supports a large change's direction, and not its size. The other quantities are unchecked. No measured shift was compared for P. No measured shift was compared for Pr.", "limits": "There is no silicon channel, gate metal or fixed charge, and the layer was put at the interface by hand. The potentials have no explicit long-range electrostatics. PET-MAD's energies favour large dipoles more than r²SCAN's do, so it probably exaggerates differences between layers. The slab's free faces can set its gap. The melt's height is fixed by an assumed volume for each oxide, which the added thickness mostly repeats.", "note": "This is one small glass. Its step scatters from glass to glass by 0.6 to 1.2 V, depending on the layer, so only the mean of many is a prediction. A state's shares are as our DFT code divides it among the atoms, and another division would give other shares.", "caution": "Some of these results are doubtful; see the notes after them.", "zero_of_the_shifts": "The blank only adds HfO₂ to HfO₂, which should shift nothing, yet its vacuum step lies 0.26 ± 0.05 V from that of the stack with no layer, for an unknown cause. So the zero of these shifts is unsure by about that much, and those from the blank were mostly more negative than the measured ones.", "threshold_shift_of_all_cells_V": {"mean": -0.484, "standard_error": 0.085, "cells": 127, "mean_from_the_stack_with_no_layer": -0.223}, "r2SCAN": {"vacuum_step_hafnia_less_silica_eV": 1.543, "slab_gap_eV": 2.696, "highest_filled_state_shares": {"O": 0.95, "Si": 0.0, "Hf": 0.05, "Pr": 0.0, "P": 0.0}, "lowest_empty_state_shares": {"O": 0.68, "Si": 0.18, "Hf": 0.0, "Pr": 0.13, "P": 0.0}, "threshold_shift_V": -3.438, "largest_force_left_eV_per_angstrom": 0.092, "dopants": {"P": {"effective_coordination_number": 3.92, "oxygen_bond_angstrom": 1.541, "share_of_its_oxygens_on_Si": 0.38, "share_of_its_oxygens_on_Hf": 0.38}, "Pr": {"effective_coordination_number": 4.9, "oxygen_bond_angstrom": 2.369, "share_of_its_oxygens_on_Si": 0.5, "share_of_its_oxygens_on_Hf": 0.5}}, "Si_O_Si_bridges": 39, "oxygens_on_one_Si": 18, "O_O_bonds": 0}, "structure_from_the_learned_potentials": {"cell_angstrom": [10.5, 10.5, 30.0], "elements": "O O O O Si Si O Si Si Si Si O O Si O O O O Si O O O Si O O O Si Si O Si Si Si Si O O O O Si O O O Si O Si O O O O Si O O O O O O Si Si O Si O O O O O Si O O O O Si O O Hf O O O O O O O O O O O O O O Hf O Hf O Hf O O Hf O O O O O Hf Hf O Hf O O O O O Hf O Hf Hf Hf O Hf O Hf O Hf O O O O O O Hf Hf Hf O Hf O O O Hf Hf Hf O O O O Hf Hf O O Pr O Pr P O Pr O P O Pr O O O O O O Pr Pr O O O", "tags": "1110011010111111010010010010010001010111011110111000001101001110101001011121111211222112221122121211212122222221122212121212111222121121211211121111111111111111111111", "positions_angstrom": [[1.398, 1.946, 13.224], [0.998, 9.809, 12.419], [9.808, 3.468, 12.663], [1.158, 9.436, 7.52], [10.282, 9.322, 8.326], [0.435, 2.493, 12.06], [6.002, 9.466, 18.681], [3.871, 9.848, 6.834], [8.118, 5.823, 17.442], [7.702, 5.45, 6.785], [3.85, 0.194, 9.698], [5.109, 0.744, 15.977], [1.358, 6.111, 11.006], [2.622, 6.769, 11.782], [6.557, 6.238, 11.099], [4.826, 10.022, 10.761], [6.388, 6.367, 6.586], [2.387, 0.352, 15.197], [8.786, 3.986, 9.178], [4.925, 8.612, 6.664], [10.227, 4.716, 9.389], [4.45, 1.598, 9.155], [5.206, 7.167, 7.347], [9.153, 9.198, 12.242], [5.641, 7.363, 8.912], [8.546, 9.056, 5.746], [8.619, 4.464, 12.134], [4.771, 2.083, 7.642], [7.656, 3.997, 6.051], [1.169, 4.757, 10.113], [1.164, 9.407, 5.908], [3.706, 4.853, 8.242], [9.131, 0.048, 6.149], [4.925, 4.864, 9.332], [3.899, 6.18, 7.306], [1.322, 3.389, 10.98], [9.299, 10.493, 7.778], [6.254, 9.849, 11.595], [2.783, 8.239, 14.825], [6.476, 0.746, 12.46], [9.624, 7.906, 7.865], [10.196, 10.112, 11.458], [9.104, 5.988, 12.091], [2.501, 9.439, 15.99], [2.452, 0.302, 10.522], [0.422, 7.996, 5.5], [3.836, 2.446, 14.108], [8.182, 3.742, 10.646], [5.302, 6.241, 10.154], [3.931, 3.467, 7.41], [6.352, 2.299, 7.51], [4.395, 0.877, 6.599], [0.125, 0.099, 5.442], [2.744, 9.601, 5.649], [3.518, 9.321, 17.187], [2.711, 1.313, 13.951], [9.46, 7.758, 6.23], [6.133, 8.698, 12.74], [7.792, 2.586, 6.856], [8.871, 6.288, 6.009], [8.136, 7.966, 14.72], [2.818, 8.342, 11.594], [4.022, 6.213, 11.215], [8.246, 1.367, 5.867], [2.527, 9.893, 11.875], [8.867, 2.793, 8.067], [3.41, 0.209, 12.929], [2.251, 5.004, 8.941], [7.91, 5.144, 8.391], [7.26, 3.466, 16.013], [3.472, 9.816, 8.422], [10.362, 9.384, 9.946], [9.742, 4.373, 20.268], [1.724, 6.196, 15.809], [1.534, 9.538, 24.555], [9.136, 8.708, 18.586], [8.513, 6.037, 20.925], [3.885, 2.353, 18.297], [3.994, 7.322, 19.006], [6.777, 6.04, 24.558], [3.08, 9.479, 20.912], [8.3, 3.016, 20.764], [1.849, 7.788, 22.738], [9.592, 9.543, 24.505], [9.589, 6.047, 24.512], [1.45, 7.846, 18.362], [0.58, 9.093, 20.397], [5.63, 0.79, 24.126], [4.379, 4.298, 22.545], [8.221, 6.044, 23.036], [8.146, 9.317, 20.91], [2.446, 7.757, 20.155], [4.379, 0.79, 22.54], [7.105, 4.292, 22.742], [0.947, 5.873, 17.866], [7.104, 0.792, 22.742], [2.844, 5.974, 20.979], [4.335, 6.05, 24.503], [7.688, 5.028, 16.014], [4.135, 6.016, 14.929], [5.633, 4.292, 24.13], [0.391, 9.662, 18.31], [7.103, 7.792, 22.744], [3.638, 4.296, 20.249], [1.852, 0.79, 22.738], [9.631, 0.792, 22.552], [9.591, 2.542, 24.507], [6.778, 9.542, 24.558], [1.85, 4.294, 22.732], [2.967, 9.54, 23.022], [4.336, 9.543, 24.495], [9.431, 7.76, 20.444], [1.744, 2.673, 18.039], [0.387, 0.79, 24.133], [9.63, 4.294, 22.553], [5.629, 7.791, 24.13], [0.905, 9.224, 16.34], [0.387, 4.291, 24.133], [9.631, 0.642, 19.46], [0.384, 7.789, 24.136], [9.227, 0.261, 14.984], [1.533, 6.037, 24.556], [5.633, 8.191, 15.657], [1.534, 2.544, 24.549], [0.168, 4.004, 18.261], [0.557, 2.841, 20.601], [4.47, 2.478, 16.308], [2.97, 6.042, 23.024], [8.219, 9.542, 23.034], [4.336, 2.543, 24.494], [6.89, 3.28, 19.37], [6.778, 2.542, 24.554], [3.17, 2.492, 20.903], [6.543, 1.333, 19.672], [8.221, 2.542, 23.032], [7.766, 10.29, 19.195], [2.968, 2.543, 23.02], [5.517, 4.457, 19.926], [8.24, 4.658, 18.619], [9.632, 7.789, 22.552], [0.326, 6.196, 19.858], [0.539, 0.936, 20.788], [5.237, 8.022, 17.652], [4.379, 7.79, 22.542], [9.611, 6.373, 17.154], [5.647, 2.801, 12.667], [2.425, 2.814, 16.264], [6.654, 10.042, 14.863], [9.168, 1.106, 16.264], [7.281, 9.502, 10.418], [6.456, 6.661, 14.048], [7.3, 4.311, 13.033], [2.788, 6.655, 14.825], [8.066, 0.463, 17.134], [8.364, 7.566, 10.537], [6.076, 3.205, 14.946], [1.693, 0.728, 19.031], [6.896, 6.8, 17.771], [8.612, 2.536, 15.844], [2.538, 4.615, 18.56], [10.174, 1.23, 11.315], [10.132, 8.446, 14.413], [4.282, 0.577, 19.822], [6.399, 3.086, 17.336], [10.485, 1.229, 17.009], [2.247, 6.396, 13.341]]}, "structure_after_r2SCAN": {"cell_angstrom": [10.5, 10.5, 30.0], "elements": "O O O O Si Si O Si Si Si Si O O Si O O O O Si O O O Si O O O Si Si O Si Si Si Si O O O O Si O O O Si O Si O O O O Si O O O O O O Si Si O Si O O O O O Si O O O O Si O O Hf O O O O O O O O O O O O O O Hf O Hf O Hf O O Hf O O O O O Hf Hf O Hf O O O O O Hf O Hf Hf Hf O Hf O Hf O Hf O O O O O O Hf Hf Hf O Hf O O O Hf Hf Hf O O O O Hf Hf O O Pr O Pr P O Pr O P O Pr O O O O O O Pr Pr O O O", "tags": "1110011010111111010010010010010001010111011110111000001101001110101001011121111211222112221122121211212122222221122212121212111222121121211211121111111111111111111111", "positions_angstrom": [[1.372, 1.993, 13.215], [0.99, 9.85, 12.41], [9.763, 3.476, 12.668], [1.158, 9.436, 7.52], [10.282, 9.322, 8.326], [0.408, 2.532, 12.061], [6.04, 9.516, 18.585], [3.871, 9.848, 6.834], [8.211, 5.86, 17.294], [7.702, 5.45, 6.785], [3.854, 0.196, 9.7], [5.161, 0.772, 15.77], [1.323, 6.221, 10.89], [2.586, 6.853, 11.69], [6.559, 6.225, 11.071], [4.837, 10.042, 10.757], [6.388, 6.367, 6.586], [2.43, 0.377, 15.119], [8.786, 3.986, 9.178], [4.925, 8.612, 6.664], [10.221, 4.73, 9.338], [4.45, 1.598, 9.155], [5.206, 7.167, 7.347], [9.164, 9.185, 12.197], [5.641, 7.363, 8.912], [8.546, 9.056, 5.746], [8.608, 4.487, 12.105], [4.771, 2.083, 7.642], [7.656, 3.997, 6.051], [1.142, 4.808, 10.096], [1.164, 9.407, 5.908], [3.706, 4.853, 8.242], [9.131, 0.048, 6.149], [4.931, 4.868, 9.32], [3.899, 6.18, 7.306], [1.288, 3.464, 10.998], [9.299, 10.493, 7.778], [6.3, 9.858, 11.537], [2.838, 8.278, 14.666], [6.531, 0.704, 12.456], [9.624, 7.906, 7.865], [10.189, 10.14, 11.442], [9.145, 5.985, 12.007], [2.565, 9.449, 15.873], [2.445, 0.347, 10.487], [0.422, 7.996, 5.5], [3.832, 2.555, 14.0], [8.187, 3.724, 10.631], [5.3, 6.248, 10.145], [3.931, 3.467, 7.41], [6.352, 2.299, 7.51], [4.395, 0.877, 6.599], [0.125, 0.099, 5.442], [2.744, 9.601, 5.649], [3.583, 9.315, 17.059], [2.714, 1.407, 13.932], [9.46, 7.758, 6.23], [6.244, 8.639, 12.608], [7.792, 2.586, 6.856], [8.871, 6.288, 6.009], [8.183, 7.952, 14.681], [2.807, 8.422, 11.528], [3.983, 6.278, 11.133], [8.246, 1.367, 5.867], [2.516, 9.965, 11.864], [8.867, 2.793, 8.067], [3.412, 0.321, 12.865], [2.251, 5.004, 8.941], [7.91, 5.144, 8.391], [7.326, 3.475, 15.895], [3.472, 9.816, 8.422], [10.372, 9.39, 9.934], [9.842, 4.418, 20.144], [1.828, 6.237, 15.702], [1.625, 9.596, 24.401], [9.208, 8.756, 18.432], [8.594, 6.088, 20.769], [3.96, 2.354, 18.156], [4.048, 7.289, 18.854], [6.867, 6.097, 24.403], [3.157, 9.533, 20.756], [8.399, 3.071, 20.624], [1.939, 7.845, 22.584], [9.682, 9.6, 24.351], [9.679, 6.104, 24.358], [1.526, 7.891, 18.229], [0.648, 9.145, 20.253], [5.72, 0.848, 23.972], [4.469, 4.355, 22.391], [8.311, 6.101, 22.882], [8.212, 9.363, 20.758], [2.526, 7.814, 20.022], [4.469, 0.848, 22.386], [7.195, 4.35, 22.588], [1.036, 5.915, 17.758], [7.194, 0.849, 22.587], [2.908, 6.033, 20.838], [4.425, 6.108, 24.349], [7.746, 5.043, 15.876], [4.17, 6.038, 14.643], [5.723, 4.349, 23.975], [0.465, 9.707, 18.185], [7.193, 7.849, 22.59], [3.738, 4.385, 20.125], [1.942, 0.848, 22.584], [9.722, 0.849, 22.397], [9.681, 2.599, 24.352], [6.868, 9.599, 24.404], [1.94, 4.351, 22.578], [3.057, 9.597, 22.868], [4.426, 9.6, 24.341], [9.498, 7.809, 20.301], [1.836, 2.708, 17.945], [0.477, 0.847, 23.978], [9.721, 4.351, 22.398], [5.719, 7.848, 23.976], [0.97, 9.221, 16.203], [0.477, 4.348, 23.979], [9.688, 0.686, 19.318], [0.475, 7.846, 23.982], [9.277, 0.246, 14.808], [1.624, 6.094, 24.402], [5.636, 8.178, 15.556], [1.624, 2.601, 24.395], [0.26, 4.041, 18.144], [0.651, 2.872, 20.472], [4.536, 2.479, 16.209], [3.06, 6.099, 22.87], [8.309, 9.599, 22.88], [4.427, 2.6, 24.34], [6.987, 3.333, 19.247], [6.868, 2.599, 24.399], [3.263, 2.568, 20.739], [6.635, 1.387, 19.548], [8.312, 2.599, 22.878], [7.83, 10.334, 19.056], [3.058, 2.6, 22.866], [5.607, 4.518, 19.748], [8.33, 4.695, 18.461], [9.722, 7.846, 22.398], [0.407, 6.243, 19.722], [0.601, 0.971, 20.655], [5.303, 8.05, 17.571], [4.469, 7.847, 22.388], [9.708, 6.394, 16.985], [5.678, 2.766, 12.664], [2.472, 2.795, 16.138], [6.753, 9.982, 14.768], [9.204, 1.097, 16.092], [7.301, 9.597, 10.315], [6.508, 6.63, 14.021], [7.271, 4.386, 12.966], [2.83, 6.698, 14.671], [8.084, 0.45, 16.938], [8.332, 7.615, 10.561], [6.113, 3.24, 14.855], [1.762, 0.766, 18.885], [6.995, 6.848, 17.614], [8.656, 2.528, 15.66], [2.635, 4.648, 18.419], [10.178, 1.259, 11.286], [10.204, 8.466, 14.365], [4.381, 0.673, 19.759], [6.494, 3.081, 17.225], [10.507, 1.216, 16.845], [2.174, 6.459, 13.226]]}, "notes_on_the_results": {"known_limit": "Where our DFT code holds a lanthanide's 4f shell in the core, it uses pslibrary's PAW files with an added f projector. That projector was set by agreement with VASP, so a repeat in VASP isn't wholly independent. "}, "run_times": ["melt and quench of 2 cells with the learned potential PET-MAD, 64 runs (166 atoms): 2,110 to 5,185 s each on 4 vCPUs (AMD EPYC, Intel Xeon).", "r²SCAN relaxation in our DFT code, 127 runs (166 atoms): 153 to 1,042 s each on 16 vCPUs (AMD EPYC, Intel Xeon).", "HSE06 single point in our DFT code, 4 runs (166 atoms): 473 to 722 s each on 16 vCPUs (AMD EPYC)."]}